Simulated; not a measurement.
{"formula": "Mn15Si26", "space_group": "Fddd", "property": "relaxed structure and ground state", "method": {"name": "r²SCAN", "program": "dft", "in_general": "The crystal is relaxed with density functional theory in a plane-wave PAW code, using r²SCAN, a meta-GGA functional, with spin. DFT starts from a learned potential's guess (PET-MAD or PET-OMat) where that lies near the starting structure, and from the starting structure too where the guess goes far. A few collinear magnetic orders are tried wherever a moment survives, and the relaxation keeps the starting symmetry unless such an order lowers it. All this is at 0 K, for perfectly ordered crystals, without zero-point energy, spin–orbit coupling, a Hubbard U or long-range dispersion forces."}, "values": {"volume_Å3_per_atom": 11.7, "density_g_per_cm3": 5.38, "formation_energy_eV_per_atom": -0.236, "cohesive_energy_eV_per_atom": 4.38, "band_gap_eV": 0.09, "least_direct_gap_eV": 0.09, "magnetic_order": "antiferromagnetic", "net_spin_moment_μB_per_formula_unit": 0.0, "largest_atomic_spin_moment_μB": 1.5}, "structure": {"origin_choice": 2, "cell": {"a": 7.686, "b": 7.747, "c": 64.468}, "sites": [["Mn", "8a", 0.125, 0.125, 0.125], ["Mn", "16g", 0.125, 0.125, 0.058], ["Mn", "16g", 0.125, 0.125, 0.2578], ["Mn", "16g", 0.125, 0.125, 0.3252], ["Mn", "16g", 0.125, 0.125, 0.3899], ["Mn", "16g", 0.125, 0.125, 0.4595], ["Mn", "16g", 0.125, 0.125, 0.5236], ["Mn", "16g", 0.125, 0.125, 0.5927], ["Si", "16f", 0.125, 0.4634, 0.125], ["Si", "32h", 0.042, 0.3704, 0.0089], ["Si", "32h", 0.0473, 0.3605, 0.2771], ["Si", "32h", 0.0581, 0.3469, 0.546], ["Si", "32h", 0.0768, 0.3273, 0.8166], ["Si", "32h", 0.0973, 0.3048, 0.0876], ["Si", "32h", 0.114, 0.2926, 0.3564]], "relaxed_in": "r²SCAN", "starting_structure": "a measured one from the Crystallography Open Database", "before_relaxation": {"space_group": "I-42d", "cell": {"a": 5.531, "c": 65.311}, "sites": [["Mn", "4a", 0, 0, 0], ["Mn", "8c", 0, 0, 0.0653], ["Mn", "8c", 0, 0, 0.133], ["Mn", "8c", 0, 0, 0.1996], ["Mn", "8c", 0, 0, 0.2669], ["Mn", "8c", 0, 0, 0.3326], ["Mn", "8c", 0, 0, 0.4013], ["Mn", "8c", 0, 0, 0.4644], ["Si", "8d", 0.3479, 0.25, 0.125], ["Si", "16e", 0.1485, 0.6811, 0.2189], ["Si", "16e", 0.1523, 0.2256, 0.8937], ["Si", "16e", 0.1555, 0.7161, 0.4881], ["Si", "16e", 0.1566, 0.1657, 0.432], ["Si", "16e", 0.1591, 0.1878, 0.1652], ["Si", "16e", 0.1642, 0.6833, 0.952]]}}, "measured": ["The calculation began from the structure of COD 2310427 (Knott et al., Acta Crystallographica, 1967)."], "notes_on_the_results": {"notes": ["Relaxed Mn₁₅Si₂₆: space group Fddd, 82 atoms in the primitive cell, 11.70 Å³ per atom, 5.38 g/cm³", "The crystal began in space group I-42d with 82 atoms in the primitive cell, and lost some of that symmetry.", "Neighbours: Mn1 has 10 Si (4 at 2.29, 2 at 2.62 and 4 at 2.79 Å) and 4 Mn at 2.89 Å. Mn2, Mn4, Mn6, Mn7 and Mn8 have 8 Si at 2.28 to 2.53 Å and 4 Mn at 2.91 to 2.95 Å. Mn3 has 10 Si at 2.28 to 2.85 Å and 4 Mn at 2.91 Å. Mn5 has 8 Si at 2.25 to 2.59 Å and 4 Mn (2 at 2.89 and 2 at 2.95 Å). Si1 and Si2 have 5 Mn at 2.25 to 2.62 Å and 5 Si at 2.40 to 2.72 Å. Si3 has 5 Mn at 2.29 to 2.61 Å and 7 Si at 2.43 to 2.90 Å. Si4 has 5 Mn (4 at 2.31 to 2.47 and 1 at 2.85 Å) and 7 Si at 2.51 to 2.88 Å. Si5 has 4 Mn at 2.32 to 2.40 Å and 6 Si at 2.68 to 2.84 Å. Si6 has 5 Mn at 2.31 to 2.79 Å and 3 Si (1 at 2.50, 1 at 2.68 and 1 at 2.72 Å). Si7 has 5 Mn at 2.28 to 2.59 Å and 6 Si at 2.42 to 2.87 Å.", "Formation energy: −0.236 eV per atom, from antiferromagnetic δ-Mn (space group Im-3m, lower in r²SCAN than its usual form) and Si (space group Fd-3m).", "Magnetism: undecided, since the lowest states are too close to rank with confidence. One has a net moment of 0.4 μB per formula unit, and the results here are for another, which is antiferromagnetic, with no net moment. Spins are opposed in all of the Mn3–Mn3 pairs at 2.91 Å and in all of the Mn3–Mn7 pairs at 2.91 Å. The spins form alternating (010) layers, 1.9 Å apart. In the usual tetragonal axes of the undistorted crystal, they are (110) layers. The moments within atomic spheres, whose radii are about 0.4 of each atom's shortest bond and so grow with it, are Mn2 ±0.40, Mn3 ±0.58, Mn1 ±1.50, Mn4 ±0.68, Mn6 ±0.47, Mn7 ±0.52, Mn8 ±0.39 μB. A doubled cell would be over our limit of 160 atoms, so spins that are one cell apart were parallel in every start.", "This is the lowest state found from 95 collinear starts. On the structure relaxed from parallel spins, rougher runs with fewer k-points give the states these energies in meV per magnetic atom, by the share of Mn–Mn pairs that are opposed: all at 2.90 Å, all at 2.95 Å, all at 4.17 Å, none at 4.20 Å, all at 4.22 Å, 2/3 at 4.27 Å and all at 4.31 Å, −0.5; 4/5 at 2.95 Å, all at 4.17 Å, all at 4.22 Å and none at 4.27 Å (0.2 to 0.8 μB on only 3/5 of the Mn), 0; none at 2.90 Å, all at 2.95 Å, all at 4.17 Å, all at 4.22 Å and none at 4.27 Å (0.2 to 0.8 μB on only 3/5 of the Mn), 0.0; half at 2.90 Å, all at 2.95 Å, all at 4.17 Å, none at 4.20 Å, all at 4.22 Å, 5/6 at 4.27 Å and all at 4.31 Å (0.2 to 0.9 μB on only 4/5 of the Mn), 0.0. The order that ends lowest has all at 2.90 Å, all at 2.95 Å, all at 4.17 Å, none at 4.20 Å, all at 4.22 Å, half at 4.27 Å and all at 4.31 Å opposed. With each relaxed and with the full k-points, this state lies 13.1 meV per magnetic atom below the state that parallel spins led to. The order that is lowest in the list ends 13.8 meV per magnetic atom above this one. Some spins of a parallel start turned over by themselves, so there is no relaxed parallel state to compare with. One of the rougher runs did end with its spins parallel (0.2 to 0.5 μB on only 3/5 of the Mn), at +0.3 on the list's scale. The list leaves out further states, from +0.1 up. The atoms that count as magnetic here are 47% of the Mn.", "This order ends lower than any in the list, after a relaxation that shifts atoms by up to 0.18 Å.", "Band gap (r²SCAN): 0.09 eV, direct, at the zone-boundary point k = (0, 1, 0). Here k is in the reciprocal axes of the conventional cell."]}, "run_times": {"this_calculation": ["The learned potential PET-OMat, first guess at the structure, which DFT may not use (82 atoms): 13 s on 4 vCPUs (AMD EPYC).", "r²SCAN single point, with its SCF unconverged, 52 runs (82 atoms, spin-polarised): from 12 min (25 k-points) to 2.2 h (49 k-points, light settings) on 16 vCPUs, summing to 43 h.", "r²SCAN single point, 58 runs (82 atoms, spin-polarised): from 11 min to 79 min (both of those: 49 k-points, light settings) on 32 vCPUs, summing to 32 h.", "r²SCAN single point, 27 runs (82 atoms, 49 k-points, spin-polarised, light settings): 8.0 min to 2.3 h each on 16 vCPUs, summing to 17 h.", "r²SCAN relaxation, 4 runs (82 atoms): from 72 s (49 k-points, 5 steps) to 26 min (49 k-points, spin-polarised, 9 steps) on 16 vCPUs (AMD EPYC), summing to 40 min.", "r²SCAN single point, 17 runs (82 atoms): from 57 s (49 k-points, light settings) to 11 min (121 k-points, spin-polarised) on 16 vCPUs, summing to 79 min.", "r²SCAN relaxation, with its SCF unconverged, 2 runs (82 atoms, 49 k-points, spin-polarised): 60 min and 80 min (3 steps) on 16 vCPUs.", "r²SCAN relaxation, with its SCF unconverged (82 atoms, 49 k-points, spin-polarised, 7 steps): 13 h on 32 vCPUs (Intel Xeon).", "r²SCAN relaxation (82 atoms, 49 k-points, spin-polarised, 19 steps): 6.7 h on 16 vCPUs (AMD EPYC).", "r²SCAN relaxation (82 atoms, 49 k-points, spin-polarised, 9 steps): 10 h on 32 vCPUs (Intel Xeon).", "r²SCAN single point with band energies, 3 runs (82 atoms, 45 k-points, spin-polarised): from 6.4 min (bands at 31 k-points) to 11 min (bands at 87 k-points) on 16 vCPUs (AMD EPYC), summing to 24 min.", "Together these used 2917 vCPU-hours."]}}